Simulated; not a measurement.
{"formula": "La6Ni3Ag", "space_group": "P2_1/m", "property": "magnetic ground state among collinear orders", "method": {"name": "r²SCAN", "program": "dft", "known_error": "On metals with no moment on V to Ni or in an f shell in our tests, it told rightly whether a magnet has a net moment or is an antiferromagnet in 4 of 7, gave moments to 7 of 18 that have no magnetic order, and made weak magnets' moments several times too large. Its competing phases and elements may have used any of our builds. Put on one zero, their energies agreed within 0.13 meV per atom in nine of ten, but about one magnetic run in fifty ended in another state."}, "notes": ["The moments are spins alone, and a site's is that within a sphere whose radius is about 0.4 of its atom's shortest bond.", "A label such as La3 counts that element's sites, in the structure's order."], "caution": "Some of these results are doubtful; see the notes after them.", "values": {"magnetic_order": "ferromagnetic", "kind_of_order_is_decided_in_this_method": false, "net_moment_μB_per_formula_unit": 0.53, "magnetisation_T": 0.022, "site_moments_μB": {"La3": 0.05, "La6": 0.06, "Ni2": 0.04}, "spin_polarisation_at_fermi_level_percent": -2, "list_of_orders": [{"order": "parallel spins", "energy_meV_per_magnetic_atom": 0}, {"order": "no moments", "energy_meV_per_magnetic_atom": 7.4}]}, "structure": {"cell": {"a": 10.999, "b": 3.904, "c": 14.226, "beta": 109.84}, "sites": [["La", "2e", 0.0075, 0.25, 0.1175], ["La", "2e", 0.2435, 0.25, 0.8016], ["La", "2e", 0.3268, 0.25, 0.3273], ["La", "2e", 0.3331, 0.25, 0.5864], ["La", "2e", 0.6556, 0.25, 0.932], ["La", "2e", 0.944, 0.25, 0.5953], ["Ni", "2e", 0.1669, 0.25, 0.9839], ["Ni", "2e", 0.5726, 0.25, 0.523], ["Ni", "2e", 0.8527, 0.25, 0.3603], ["Ag", "2e", 0.5464, 0.25, 0.2218]], "relaxed_in": "r²SCAN", "starting_structure": "a calculated one from the Alexandria database"}, "ground_state": {"method": "r²SCAN", "program": "dft", "energy_above_hull_meV_per_atom": 61}, "notes_on_the_results": {"notes": ["By their coarse meshes of k-points, the list's energies can be several meV off.", "The polarisation is averaged over about 0.1 eV, and is negative since it favours the minority spin.", "The magnetic order is undecided, since a rougher run with opposed spins, which are slight within the atomic spheres, ended near or below parallel spins and wasn't followed up. The values are for the lowest of the other states. DFT often gives a metal weak moments that the real one lacks, so this one's may not be real.", "No state is clearly lower than this one, of those found from 11 collinear starts. The list's distances and energies, per magnetic atom, are from rougher runs with fewer k-points, on the structure relaxed from parallel spins. With the full k-points, and relaxed only where that promised a gain, the best other state lies 8.0 meV per magnetic atom higher. Most of the moment lies outside the spheres of the atoms that count as magnetic, so these energies aren't couplings between those atoms' spins. One rougher run, whose opposed spins are slight within the atomic spheres, ended 1.4 meV per magnetic atom above parallel spins, and isn't counted among the other states. So parallel spins may lead by less or not at all. The atoms that count as magnetic here are 1/3 of the La and 1/3 of the Ni."]}}